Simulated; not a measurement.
{"material": "amorphous HfSiO₄", "defect": "Fe in place of Si", "method": "These results are calculated by density functional theory, in the hybrid HSE06 unless a key names another functional. The film is modelled by 6 periodic cells, with no surface, which were chosen from 8 for a low energy, a wide gap and few dangling bonds. First the learned potential PET-MAD-S 1.6 quenched them from the melt at about 70 K/ps, with springs to keep hot anions from pairing. r²SCAN then aged each by keeping whichever of over 100 local disturbances lowered it, and r²SCAN+rVV10 relaxed it to zero stress. Plain r²SCAN then relaxed its atoms once more. Each site is a random Si atom of a cell. The film only relaxes about the defect, and isn't melted or annealed with it, so an impurity that was there during growth may be bonded otherwise. Our plane-wave PAW DFT code relaxed each charge at fixed volume and spin, first in r²SCAN (500 eV) from distorted starts and from the neighbouring charges' structures, and then in HSE06 (450 eV) from the best of those, at Γ. Spin–orbit coupling and zero-point motion are left out. Charged cells have Kumagai and Oba's correction, and vertical levels that of Gake et al., both in our own code, with the film's dielectric constants from perturbation theory in r²SCAN, at Γ in one to three of its cells. A carrier that is trapped away from the defect gets a point charge of its own, even in a neutral cell. Where such a neutral has one pair and no spin, the defect's point charge is shifted by the dipole of the ions' moves. With a distant carrier the correction is rough, and can be off by more than the error stated below.", "known_error": "In our tests, mostly on vacancies, H and main-group guests in oxides and nitrides, a site's thermodynamic level in HSE06 moved by 0.05 eV in VASP at the same structures (root mean square), by 0.2 in a cell four times as large, and by 0.2 with 60% more starts, which moved a mean of six sites by 0.1. Most hardly moved, and a few by 1 eV or more. Those starts moved HSE06's vertical levels by 0.4 eV, and formation energies in both HSE06 and r²SCAN by 0.2, apart from two sites in Si₃N₄. Where we compared them, HSE06's gaps of such cells lay from about 1.5 eV under measured ones (SiO₂ and AlN) to about 1 over (Nb₂O₅), so whether a level near an edge is in a real film's gap isn't settled.", "check_against_measurements": "In HSE06, eleven vertical levels in amorphous oxides were 0.9 eV from measured absorption, photoemission and detrapping energies (root mean square), which misses our bar of 0.6, though an absorption also has the attraction that these leave out. The error in a change was 1.2 eV, against 2.1 for predicting none. HSE06's thermodynamic levels in two silicate glasses failed against redox potentials in melts: under 80% of pairs were in order, and changes were worse than predicting none. A melt compensates each charge and these cells don't, and the errors follow the defect's charge, by about 1 eV for each unit.", "definitions": "A level is the Fermi level at which two relaxed charges are equal in energy, whatever barrier lies between them. A vertical level keeps the atoms of its first charge, and has no attraction between electron and hole. Each method's edges are its own highest filled and lowest empty levels of the same cell with nothing added. They can be tail states, and they and the film's own traps can lie on the miscoordinated atoms that a fast quench leaves. U is the level at which a charge gains an electron less that at which it loses one. It is given only at sites where every carrier is on or beside the defect, and the spin on the Fe changes in both steps with no bond between anions made or broken, so its mean needn't be the difference of the mean levels. A carrier counts as spread if under about half of it lies in a sphere of 15 atoms' volume. So small a cell can't hold a shallow, hydrogen-like state. A state with no unpaired electron is spin-restricted. Each method has its own state of each charge, which is the lowest that it found before any correction, except that one with a spread carrier has to be 0.7 eV lower to count, and one with a carrier trapped elsewhere 0.5 eV. Charges that weren't tried can be lower, as the film itself can trap further carriers. A bond is any contact within 0.45 Å of the covalent radii's sum that no third atom bridges at over 80°. But two cations, or two anions, that have two N or O neighbours in common count as bonded only if they share a filled orbital near the gap. Formation energies have the Fermi level at the method's own valence edge, and exchange atoms with bcc Fe and Si. They leave out what the glass itself gained, where undoing the defect shows a gain. If the Fe held all the change, its formal valence would be the charge plus 4. An atom's spin or share is that in its Voronoi cell. Where a state lists contacts between the film's cations, two that have an N or O neighbour in common appear only if they share a filled orbital near the gap. A real bond can be missing from that list.", "charges_tried": ["+1", "0", "−1", "−2", "−3"], "site": "6 of 6", "place_angstrom": [1.84, 4.31, 10.87], "bonds_of_the_Si_that_was_there_in_r2scan": "O at 1.60, O at 1.62, O at 1.62, O at 1.64 Å", "the_host_cells_atoms_by_number_of_bonds_in_r2scan": {"Hf": {"5": 3, "6": 12, "7": 3}, "O": {"2": 36, "3": 36}, "Si": {"4": 18}}, "structure_before_relaxing_made_from_the_r2scan_host": {"lattice_angstrom": [[11.503, -0.005, 0.246], [-0.005, 11.708, -0.087], [0.246, -0.087, 11.244]], "positions_angstrom": {"Hf1": [4.73, 9.12, 5.4], "Hf2": [11.22, 11.03, 1.56], "Hf3": [3.26, 10.63, 8.06], "Hf4": [6.1, 2.56, 10.02], "Hf5": [11.15, 4.14, 5.41], "Hf6": [0.31, 0.24, 9.45], "Hf7": [7.0, 9.18, 3.42], "Hf8": [7.96, 3.81, 1.02], "Hf9": [5.01, 0.48, 4.88], "Hf10": [8.44, 10.36, 5.98], "Hf11": [10.75, 2.57, 1.66], "Hf12": [3.76, 6.9, 3.51], "Hf13": [0.2, 5.58, 2.58], "Hf14": [6.19, 4.19, 4.73], "Hf15": [1.15, 3.53, 7.86], "Hf16": [9.31, 4.44, 9.1], "Hf17": [8.78, 1.14, 3.91], "Hf18": [2.84, 3.65, 4.81], "O19": [5.08, 11.12, 8.54], "O20": [7.39, 2.62, 5.31], "O21": [8.07, 10.08, 10.47], "O22": [9.92, 3.2, 11.4], "O23": [4.56, 1.51, 2.3], "O24": [4.51, 2.45, 4.93], "O25": [8.38, 10.76, 4.04], "O26": [1.13, 10.72, 4.95], "O27": [1.14, 11.14, 7.56], "O28": [5.47, 7.88, 3.83], "O29": [8.85, 7.53, 6.06], "O30": [4.18, 7.17, 1.52], "O31": [2.45, 2.82, 10.64], "O32": [10.13, 10.99, 9.15], "O33": [10.37, 10.15, 6.42], "O34": [10.85, 6.95, 7.58], "O35": [1.98, 6.53, 2.33], "O36": [0.61, 4.25, 0.92], "O37": [5.68, 4.45, 6.58], "O38": [0.27, 2.0, 8.65], "O39": [9.81, 2.66, 5.28], "O40": [4.0, 8.75, 7.37], "O41": [4.64, 1.43, 10.72], "O42": [2.02, 6.72, 7.61], "O43": [6.63, 2.12, 0.71], "O44": [2.31, 2.56, 3.18], "O45": [0.53, 8.11, 9.31], "O46": [8.84, 2.58, 2.45], "O47": [6.76, 9.24, 5.72], "O48": [8.51, 5.93, 8.13], "O49": [2.34, 0.88, 1.07], "O50": [6.34, 3.58, 2.67], "O51": [1.36, 5.11, 4.4], "O52": [9.48, 10.23, 1.32], "O53": [10.56, 0.79, 2.93], "O54": [6.78, 1.02, 3.3], "O55": [6.97, 9.44, 1.51], "O56": [10.72, 6.71, 1.57], "O57": [3.85, 10.98, 6.02], "O58": [3.78, 7.14, 5.62], "O59": [7.65, 5.52, 4.67], "O60": [10.01, 5.72, 10.44], "O61": [7.64, 3.94, 10.27], "O62": [2.98, 5.41, 11.24], "O63": [4.44, 6.16, 8.07], "O64": [8.8, 0.68, 6.1], "O65": [1.87, 8.01, 0.22], "O66": [6.29, 0.24, 6.39], "O67": [1.07, 8.8, 6.71], "O68": [2.98, 0.01, 3.55], "O69": [2.47, 0.39, 9.62], "O70": [3.12, 4.03, 7.05], "O71": [11.27, 0.98, 0.4], "O72": [0.74, 10.19, 10.8], "O73": [3.01, 9.03, 3.99], "O74": [6.84, 1.36, 8.74], "O75": [4.89, 3.74, 9.03], "O76": [7.73, 10.74, 7.99], "O77": [4.26, 5.01, 4.05], "O78": [1.16, 2.95, 5.82], "O79": [8.34, 5.67, 1.42], "O80": [8.46, 7.83, 3.58], "O81": [10.28, 5.95, 4.47], "O82": [1.17, 4.69, 9.47], "O83": [10.96, 4.36, 7.49], "O84": [5.42, 10.47, 3.91], "O85": [8.8, 7.98, 0.19], "O86": [8.98, 8.61, 8.41], "O87": [11.08, 3.72, 3.33], "O88": [8.7, 2.96, 7.78], "O89": [1.09, 10.15, 2.43], "O90": [2.82, 9.36, 9.46], "Si91": [2.98, 1.28, 2.51], "Si92": [8.6, 2.3, 6.36], "Si93": [3.53, 7.18, 7.22], "Si94": [1.56, 8.88, 10.3], "Si95": [0.46, 10.25, 6.33], "Si96": [6.07, 2.03, 2.23], "Si97": [6.41, 0.03, 7.99], "Si98": [2.75, 6.85, 0.89], "Si99": [9.26, 7.24, 7.6], "Si100": [3.07, 1.34, 10.81], "Si101": [0.71, 7.64, 7.78], "Si102": [9.43, 6.55, 0.59], "Si103": [4.55, 4.57, 7.71], "Si104": [8.79, 6.67, 4.64], "Si105": [8.82, 10.08, 9.07], "Si106": [8.27, 9.43, 0.6], "Si107": [2.06, 10.32, 3.7], "Fe108": [1.84, 4.31, 10.87]}}, "gap_in_hse06_ev": 5.85, "gap_in_r2scan_ev": 4.68, "levels": [{"charges": "+1/0", "above_valence_edge_in_hse06_ev": null, "below_conduction_edge_in_hse06_ev": null, "notes_on_hse06": ["Here there is no value, as at charge +1 two holes may do better in the bond that they make in the cell with nothing added, which the search didn't settle."]}, {"charges": "0/−1", "above_valence_edge_in_hse06_ev": 1.28, "below_conduction_edge_in_hse06_ev": 4.57, "above_valence_edge_in_r2scan_ev": 1.08}, {"charges": "−1/−2", "above_valence_edge_in_hse06_ev": 4.02, "below_conduction_edge_in_hse06_ev": 1.83, "above_valence_edge_in_r2scan_ev": 3.37}, {"charges": "−2/−3", "above_valence_edge_in_hse06_ev": null, "below_conduction_edge_in_hse06_ev": null, "notes_on_hse06": ["Here there is no value, as our model of point charges can't reliably place the carriers of charge −3."]}, {"charges": "+1/−1", "above_valence_edge_in_hse06_ev": null, "below_conduction_edge_in_hse06_ev": null, "notes_on_hse06": ["Here there is no value, as at charge +1 two holes may do better in the bond that they make in the cell with nothing added, which the search didn't settle."]}], "vertical_levels": [{"from_charge": "0", "to_charge": "−1", "above_valence_edge_in_hse06_ev": 3.1, "below_conduction_edge_in_hse06_ev": 2.76}, {"from_charge": "−1", "to_charge": "0", "above_valence_edge_in_hse06_ev": 0.17, "below_conduction_edge_in_hse06_ev": 5.68}, {"from_charge": "−1", "to_charge": "−2", "above_valence_edge_in_hse06_ev": 5.32, "below_conduction_edge_in_hse06_ev": 0.54}, {"from_charge": "−2", "to_charge": "−1", "above_valence_edge_in_hse06_ev": 2.57, "below_conduction_edge_in_hse06_ev": 3.28}], "u_by_charge_in_hse06_ev": {"−1": 2.74}, "states_in_hse06": [{"charge": "+1", "unpaired_electrons": 5, "carriers": "on or beside the defect", "lowest_of_the_charges_tried_at_fermi_levels": "unknown, as one charge has no reliable energy", "bonds_of_the_added_Fe": "O at 1.80, O at 1.89, O at 1.99, O at 1.99, O at 2.21 Å", "new_bonds_between_anions": ["O82–O83 at 1.45 Å"], "atoms_with_most_spin": [{"atom": "Fe108", "spin": 4.24}, {"atom": "O62", "spin": 0.23, "from_the_added_atom_angstrom": 1.8, "bonds": "Si at 1.60, Fe at 1.80 Å"}, {"atom": "O36", "spin": 0.16, "from_the_added_atom_angstrom": 1.9, "bonds": "Fe at 1.89, Hf at 2.07, Hf at 2.09 Å"}, {"atom": "O60", "spin": 0.11, "from_the_added_atom_angstrom": 2.0, "bonds": "Si at 1.66, Fe at 1.99, Hf at 2.22 Å"}], "other_minima": [{"uncorrected_energy_over_this_in_hse06_ev": 0.38, "unpaired_electrons": 5, "carriers": "some trapped elsewhere in the film"}, {"uncorrected_energy_over_this_in_hse06_ev": 0.69, "unpaired_electrons": 5}, {"uncorrected_energy_over_this_in_hse06_ev": 0.76, "unpaired_electrons": 3}], "unpaired_electrons_tried_in_either_method": [1, 3, 5], "starts": {"HSE06": 6, "r²SCAN": 17}, "largest_force_ev_per_angstrom": 0.021, "relaxed_positions_of_atoms_that_moved_over_0.15_angstrom": {"Hf2": [11.03, 11.0, 1.6], "Hf3": [3.09, 10.71, 7.83], "Hf5": [11.28, 4.05, 5.47], "Hf6": [0.06, 0.24, 9.48], "Hf7": [7.13, 9.08, 3.45], "Hf9": [5.04, 0.46, 4.72], "Hf13": [0.3, 5.49, 2.69], "Hf15": [1.4, 2.89, 8.03], "Hf16": [9.49, 4.14, 9.45], "Hf18": [2.95, 3.64, 4.92], "O19": [4.84, 11.39, 8.37], "O21": [7.95, 9.79, 10.5], "O27": [0.94, 11.49, 7.43], "O29": [8.68, 6.79, 6.35], "O31": [2.11, 3.18, 10.08], "O32": [9.94, 10.89, 9.17], "O34": [10.89, 7.13, 7.63], "O36": [0.44, 4.21, 1.07], "O37": [5.74, 4.58, 6.51], "O38": [-0.23, 2.07, 8.85], "O41": [4.4, 1.84, 10.62], "O42": [2.03, 6.89, 7.49], "O45": [0.72, 8.07, 9.46], "O48": [8.87, 5.9, 8.8], "O49": [2.17, 1.4, 0.92], "O52": [9.36, 10.1, 1.34], "O55": [7.14, 8.78, 1.53], "O56": [10.85, 6.75, 1.76], "O57": [3.82, 11.04, 5.82], "O59": [7.7, 5.38, 4.38], "O60": [10.76, 5.51, 10.64], "O62": [2.5, 5.9, 10.96], "O64": [8.79, 0.72, 6.25], "O65": [2.03, 8.46, 0.41], "O67": [1.09, 9.13, 7.01], "O68": [2.83, 0.0, 3.29], "O69": [2.22, 0.84, 9.37], "O70": [3.28, 3.87, 7.11], "O71": [11.05, 0.96, 0.44], "O72": [0.63, 10.3, 10.79], "O74": [6.76, 1.45, 8.58], "O75": [5.11, 3.98, 9.03], "O76": [7.52, 10.72, 8.08], "O78": [1.26, 2.83, 5.98], "O79": [8.54, 5.66, 1.22], "O80": [8.62, 7.85, 3.97], "O81": [10.35, 5.81, 4.59], "O82": [0.85, 4.77, 8.41], "O83": [11.2, 4.33, 7.89], "O85": [9.2, 7.87, -0.02], "O86": [8.81, 8.6, 8.24], "O87": [11.21, 3.58, 3.52], "O88": [8.81, 3.1, 7.84], "O89": [0.9, 10.13, 2.44], "O90": [2.72, 9.72, 9.44], "Si91": [2.9, 1.38, 2.39], "Si94": [1.62, 9.07, 10.38], "Si95": [0.36, 10.41, 6.3], "Si97": [6.27, 0.09, 7.9], "Si98": [2.66, 7.03, 0.86], "Si99": [9.28, 7.08, 7.81], "Si100": [2.82, 1.79, 10.61], "Si101": [0.75, 7.78, 7.87], "Si102": [9.78, 6.49, 0.59], "Si104": [8.83, 6.47, 4.77], "Si105": [8.62, 9.97, 9.08], "Si106": [8.34, 9.12, 0.55], "Fe108": [1.1, 4.82, 10.61]}}, {"charge": "0", "unpaired_electrons": 4, "carriers": "on or beside the defect", "lowest_of_the_charges_tried_at_fermi_levels": "unknown, as one charge has no reliable energy", "formation_energy_in_r2scan_ev": 5.8, "bonds_of_the_added_Fe": "O at 1.69, O at 1.75, O at 1.78, O at 1.83 Å", "atoms_with_most_spin": [{"atom": "Fe108", "spin": 3.41}, {"atom": "O36", "spin": 0.17, "from_the_added_atom_angstrom": 1.8, "bonds": "Fe at 1.78, Hf at 2.14, Hf at 2.21 Å"}, {"atom": "O62", "spin": 0.13, "from_the_added_atom_angstrom": 1.8, "bonds": "Si at 1.61, Fe at 1.75 Å"}, {"atom": "O31", "spin": 0.12, "from_the_added_atom_angstrom": 1.8, "bonds": "Si at 1.65, Fe at 1.83, Hf at 2.45 Å"}], "other_minima": [{"uncorrected_energy_over_this_in_hse06_ev": 1.73, "unpaired_electrons": 4}], "unpaired_electrons_tried_in_either_method": [0, 2, 4], "starts": {"HSE06": 2, "r²SCAN": 12}, "largest_force_ev_per_angstrom": 0.03, "relaxed_positions_of_atoms_that_moved_over_0.15_angstrom": {"Hf15": [1.2, 3.39, 7.96], "O22": [10.04, 3.24, 11.53], "O31": [2.2, 2.78, 10.11], "O36": [0.79, 4.11, 1.12], "O38": [0.07, 1.97, 8.66], "O41": [4.52, 1.63, 10.68], "O49": [2.26, 1.18, 1.01], "O56": [10.74, 6.55, 1.56], "O62": [2.96, 5.66, 11.16], "O65": [1.79, 8.17, 0.33], "O75": [5.0, 3.85, 9.06], "O82": [1.2, 4.93, 9.29], "Si98": [2.7, 7.0, 0.93], "Si100": [2.96, 1.44, 10.69]}}, {"charge": "−1", "unpaired_electrons": 5, "carriers": "on or beside the defect", "lowest_of_the_charges_tried_at_fermi_levels": "unknown, as one charge has no reliable energy", "formation_energy_in_r2scan_ev": 6.88, "correction_included_in_hse06_ev": 0.1, "bonds_of_the_added_Fe": "O at 1.82, O at 1.84, O at 1.84, O at 1.92 Å", "atoms_with_most_spin": [{"atom": "Fe108", "spin": 4.21}, {"atom": "O82", "spin": 0.2, "from_the_added_atom_angstrom": 1.8, "bonds": "Fe at 1.84, Hf at 2.01, Hf at 2.28 Å"}, {"atom": "O62", "spin": 0.19, "from_the_added_atom_angstrom": 1.8, "bonds": "Si at 1.59, Fe at 1.82 Å"}, {"atom": "O36", "spin": 0.18, "from_the_added_atom_angstrom": 1.8, "bonds": "Fe at 1.84, Hf at 2.08, Hf at 2.10 Å"}], "unpaired_electrons_tried_in_either_method": [1, 3, 5], "starts": {"HSE06": 1, "r²SCAN": 23}, "largest_force_ev_per_angstrom": 0.041, "relaxed_positions_of_atoms_that_moved_over_0.15_angstrom": {"Hf1": [4.64, 9.33, 5.33], "Hf4": [6.26, 2.61, 9.93], "Hf9": [5.45, 0.71, 5.09], "Hf10": [8.41, 10.5, 6.04], "Hf15": [1.12, 3.32, 7.87], "Hf16": [9.65, 4.33, 9.23], "O19": [5.16, 11.01, 8.71], "O20": [7.07, 2.46, 5.52], "O21": [8.02, 9.89, 10.49], "O28": [5.41, 8.03, 3.82], "O29": [8.85, 7.34, 6.14], "O31": [2.3, 2.92, 9.86], "O32": [10.18, 10.76, 9.26], "O34": [10.93, 6.79, 7.61], "O37": [5.56, 4.64, 6.41], "O38": [0.08, 1.81, 8.52], "O39": [9.49, 2.87, 5.2], "O41": [4.59, 1.75, 10.58], "O48": [8.66, 5.72, 8.21], "O49": [2.28, 1.45, 0.85], "O55": [6.88, 9.6, 1.62], "O57": [4.01, 11.22, 6.12], "O60": [9.85, 5.79, 10.58], "O62": [2.97, 5.69, 11.0], "O65": [1.87, 8.17, 0.32], "O66": [6.55, 0.11, 6.65], "O67": [0.95, 8.73, 6.62], "O68": [2.61, -0.01, 3.08], "O74": [7.06, 1.1, 9.05], "O75": [5.12, 3.77, 8.83], "O76": [7.82, 10.49, 8.1], "O79": [8.36, 5.57, 1.64], "O82": [0.4, 4.6, 9.25], "O83": [10.89, 4.13, 7.37], "O84": [5.44, 10.7, 4.01], "O85": [8.65, 7.93, 0.52], "O86": [9.1, 8.37, 8.54], "O89": [0.79, 9.92, 2.53], "Si91": [2.94, 1.39, 2.35], "Si97": [6.55, -0.16, 8.26], "Si99": [9.32, 7.03, 7.65], "Si100": [3.02, 1.62, 10.54], "Si102": [9.36, 6.52, 0.77], "Si105": [8.89, 9.83, 9.16], "Si106": [8.16, 9.43, 0.71], "Si107": [1.91, 10.34, 3.6], "Fe108": [1.61, 4.53, 10.63]}}, {"charge": "−2", "unpaired_electrons": 4, "carriers": "on or beside the defect", "lowest_of_the_charges_tried_at_fermi_levels": "unknown, as one charge has no reliable energy", "formation_energy_in_r2scan_ev": 10.25, "correction_included_in_hse06_ev": 0.48, "bonds_of_the_added_Fe": "O at 1.88, O at 1.93, O at 1.98, O at 2.09 Å", "atoms_with_most_spin": [{"atom": "Fe108", "spin": 3.66}], "unpaired_electrons_tried_in_either_method": [0, 2, 4], "starts": {"HSE06": 1, "r²SCAN": 19}, "largest_force_ev_per_angstrom": 0.011, "relaxed_positions_of_atoms_that_moved_over_0.15_angstrom": {"Hf1": [4.59, 9.51, 5.59], "Hf3": [3.38, 10.61, 8.37], "Hf4": [6.36, 2.58, 9.62], "Hf5": [11.23, 3.92, 5.42], "Hf7": [6.95, 9.13, 3.66], "Hf8": [7.93, 3.94, 0.84], "Hf9": [5.75, 0.82, 4.98], "Hf10": [8.56, 10.3, 6.11], "Hf11": [10.75, 2.63, 1.5], "Hf12": [3.57, 7.27, 3.4], "Hf13": [0.18, 5.46, 2.68], "Hf14": [6.13, 5.36, 3.78], "Hf16": [9.7, 4.17, 9.24], "Hf17": [8.8, 1.36, 3.81], "Hf18": [3.04, 3.71, 4.79], "O19": [5.21, 10.94, 8.92], "O20": [7.45, 1.97, 5.5], "O21": [8.02, 9.85, 10.6], "O22": [9.83, 2.99, 11.15], "O23": [4.55, 1.53, 2.04], "O24": [4.28, 2.03, 4.97], "O25": [8.31, 11.05, 4.28], "O26": [1.21, 10.91, 4.99], "O27": [1.12, 10.89, 7.69], "O28": [5.69, 7.47, 3.53], "O29": [8.95, 7.54, 6.42], "O30": [3.83, 7.8, 1.49], "O31": [2.3, 3.03, 9.69], "O32": [10.03, 10.97, 9.32], "O33": [10.52, 9.97, 6.36], "O34": [11.17, 6.84, 7.5], "O36": [0.39, 4.29, 1.02], "O37": [5.27, 4.49, 5.51], "O38": [0.14, 1.84, 8.43], "O39": [9.79, 2.34, 5.41], "O40": [4.22, 8.71, 7.57], "O41": [4.61, 2.01, 10.32], "O42": [2.34, 6.73, 7.65], "O43": [6.65, 2.25, 0.56], "O44": [2.45, 2.78, 3.1], "O45": [0.71, 8.23, 9.08], "O46": [8.81, 2.72, 2.31], "O48": [8.98, 5.85, 8.52], "O49": [2.35, 1.64, 0.74], "O50": [6.18, 3.71, 2.52], "O54": [6.79, 1.24, 3.15], "O55": [6.95, 9.88, 1.84], "O56": [10.3, 6.63, 2.12], "O57": [3.71, 11.0, 6.43], "O58": [3.86, 7.45, 5.53], "O59": [7.68, 5.75, 4.92], "O60": [9.38, 5.41, 11.31], "O62": [3.08, 5.79, 11.11], "O63": [4.85, 6.04, 7.61], "O64": [8.98, 0.4, 6.86], "O65": [1.34, 8.01, 0.31], "O66": [6.33, -0.1, 6.71], "O67": [1.3, 8.72, 6.46], "O68": [2.59, 0.13, 2.97], "O73": [3.06, 9.34, 3.96], "O74": [7.18, 0.91, 9.06], "O75": [5.6, 3.5, 8.03], "O76": [7.73, 10.19, 8.13], "O77": [4.03, 5.34, 3.57], "O78": [1.33, 2.91, 5.84], "O79": [7.73, 5.67, 2.09], "O80": [8.62, 8.06, 3.99], "O81": [10.31, 5.88, 4.74], "O82": [0.2, 4.58, 9.29], "O83": [10.89, 4.1, 7.35], "O84": [5.43, 10.66, 4.12], "O85": [8.34, 7.91, 0.82], "O86": [9.45, 8.43, 8.81], "O87": [10.95, 3.6, 3.4], "O88": [8.64, 2.89, 7.91], "O89": [0.84, 10.02, 2.55], "O90": [2.95, 9.32, 9.79], "Si91": [2.96, 1.54, 2.25], "Si92": [8.69, 1.96, 6.62], "Si93": [3.83, 7.19, 7.15], "Si95": [0.6, 10.19, 6.3], "Si96": [6.01, 2.16, 2.04], "Si97": [6.56, -0.33, 8.28], "Si98": [2.55, 7.07, 0.86], "Si99": [9.61, 7.13, 7.85], "Si100": [3.04, 1.79, 10.41], "Si101": [1.0, 7.63, 7.62], "Si102": [8.93, 6.51, 1.3], "Si103": [4.8, 4.48, 7.07], "Si104": [8.94, 6.76, 4.95], "Si105": [8.9, 9.86, 9.27], "Si106": [8.12, 9.49, 0.85], "Si107": [1.96, 10.52, 3.6], "Fe108": [1.59, 4.75, 10.62]}}, {"charge": "−3", "unpaired_electrons": 5, "carriers": "some trapped elsewhere in the film", "lowest_of_the_charges_tried_at_fermi_levels": "unknown, as one charge has no reliable energy", "bonds_of_the_added_Fe": "O at 1.88, O at 1.94, O at 1.98, O at 2.09 Å", "atoms_with_most_spin": [{"atom": "Fe108", "spin": 3.66}, {"atom": "Hf7", "spin": 0.26, "from_the_added_atom_angstrom": 8.0, "bonds": "O at 1.98, O at 2.04, O at 2.05, O at 2.06, O at 2.28, O at 2.85 Å"}, {"atom": "Hf1", "spin": 0.22, "from_the_added_atom_angstrom": 7.6, "bonds": "O at 1.97, O at 2.06, O at 2.16, O at 2.18, O at 2.21, O at 2.23 Å"}, {"atom": "Hf12", "spin": 0.15, "from_the_added_atom_angstrom": 5.3, "bonds": "O at 2.01, O at 2.04, O at 2.09, O at 2.12, O at 2.18, O at 2.27 Å"}], "other_minima": [{"uncorrected_energy_over_this_in_hse06_ev": 0.0, "unpaired_electrons": 3}, {"uncorrected_energy_over_this_in_hse06_ev": 0.52, "unpaired_electrons": 3}, {"uncorrected_energy_over_this_in_hse06_ev": 0.89, "unpaired_electrons": 3, "carriers": "on or beside the defect"}], "unpaired_electrons_tried_in_either_method": [1, 3, 5], "starts": {"HSE06": 5, "r²SCAN": 26}, "largest_force_ev_per_angstrom": 0.031, "relaxed_positions_of_atoms_that_moved_over_0.15_angstrom": {"Hf1": [4.56, 9.53, 5.52], "Hf3": [3.34, 10.65, 8.29], "Hf4": [6.34, 2.56, 9.65], "Hf5": [11.21, 3.93, 5.41], "Hf7": [6.74, 8.93, 3.62], "Hf8": [7.96, 3.92, 0.81], "Hf9": [5.75, 0.83, 4.97], "Hf11": [10.76, 2.63, 1.49], "Hf12": [3.72, 7.26, 3.41], "Hf13": [0.23, 5.46, 2.67], "Hf14": [6.13, 5.18, 3.85], "Hf16": [9.7, 4.19, 9.24], "Hf17": [8.83, 1.39, 3.82], "Hf18": [3.01, 3.69, 4.79], "O19": [5.17, 10.98, 8.88], "O20": [7.45, 2.0, 5.5], "O21": [8.0, 9.81, 10.6], "O22": [9.85, 2.98, 11.12], "O23": [4.54, 1.51, 2.03], "O24": [4.28, 2.06, 4.94], "O25": [8.38, 11.16, 4.28], "O26": [1.13, 10.93, 4.97], "O27": [1.06, 10.92, 7.67], "O28": [5.81, 7.1, 3.35], "O29": [8.92, 7.48, 6.37], "O30": [3.88, 7.83, 1.49], "O31": [2.29, 3.03, 9.7], "O32": [10.0, 10.95, 9.33], "O33": [10.45, 9.96, 6.35], "O34": [11.15, 6.85, 7.48], "O36": [0.43, 4.27, 1.02], "O37": [5.29, 4.46, 5.61], "O38": [0.11, 1.86, 8.45], "O39": [9.81, 2.34, 5.43], "O40": [4.18, 8.75, 7.52], "O41": [4.59, 1.98, 10.35], "O42": [2.33, 6.75, 7.62], "O43": [6.66, 2.2, 0.53], "O44": [2.42, 2.76, 3.1], "O45": [0.68, 8.19, 9.1], "O46": [8.82, 2.71, 2.27], "O48": [8.96, 5.85, 8.5], "O49": [2.32, 1.62, 0.74], "O50": [6.17, 3.69, 2.44], "O54": [6.8, 1.26, 3.15], "O55": [6.89, 9.74, 1.82], "O56": [10.4, 6.63, 2.03], "O57": [3.68, 11.07, 6.37], "O58": [3.91, 7.41, 5.52], "O59": [7.73, 5.6, 4.91], "O60": [9.44, 5.39, 11.22], "O62": [3.1, 5.82, 11.11], "O63": [4.81, 6.06, 7.66], "O64": [8.96, 0.41, 6.91], "O65": [1.4, 8.05, 0.32], "O66": [6.36, -0.11, 6.68], "O67": [1.26, 8.75, 6.48], "O68": [2.56, 0.11, 2.96], "O73": [2.96, 9.32, 3.98], "O74": [7.15, 0.91, 9.04], "O75": [5.53, 3.51, 8.12], "O76": [7.7, 10.18, 8.13], "O77": [4.0, 5.25, 3.65], "O78": [1.3, 2.9, 5.84], "O79": [7.87, 5.59, 2.05], "O80": [8.51, 7.96, 3.93], "O81": [10.32, 5.89, 4.68], "O82": [0.22, 4.61, 9.28], "O83": [10.89, 4.12, 7.35], "O84": [5.43, 10.74, 4.1], "O85": [8.42, 7.87, 0.75], "O86": [9.41, 8.42, 8.77], "O87": [10.94, 3.6, 3.39], "O88": [8.64, 2.91, 7.91], "O89": [0.78, 10.03, 2.53], "O90": [2.91, 9.35, 9.72], "Si91": [2.94, 1.52, 2.25], "Si92": [8.69, 1.97, 6.63], "Si93": [3.82, 7.22, 7.14], "Si96": [6.01, 2.12, 2.01], "Si97": [6.54, -0.33, 8.27], "Si98": [2.58, 7.09, 0.88], "Si99": [9.58, 7.12, 7.81], "Si100": [3.02, 1.78, 10.42], "Si101": [0.97, 7.64, 7.62], "Si102": [9.02, 6.47, 1.24], "Si103": [4.76, 4.49, 7.14], "Si104": [8.91, 6.71, 4.9], "Si105": [8.86, 9.84, 9.26], "Si106": [8.11, 9.43, 0.86], "Si107": [1.9, 10.5, 3.59], "Fe108": [1.61, 4.78, 10.61]}}]}